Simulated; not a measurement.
{"formula": "C8H8Cl2CuNO2", "space_group": "P-1", "property": "effective masses", "method": {"name": "r²SCAN+rVV10 without spin–orbit coupling or phonons, as the bare bands' conductivity masses, averaged over each edge's carriers at 300 K", "program": "The DFT code and BoltzTraP2 26.3.1"}, "notes": ["A carrier's mass is the harmonic mean over directions.", "The distance to the next band is the least at one k-point, among the states within 0.1 eV of the edge.", "A density-of-states mass gives the effective density of states at 300 K, and can lie under the conductivity mass where a band isn't parabolic.", "Values are capped at 50 mₑ. A heavier mass is only rough, and the interpolation's noise can make it far too light.", "Coordinates of k are in the reciprocal axes of the conventional cell.", "The remaining notes are on the crystal's structure and ground state.", "r²SCAN binds monovalent Cu in halides too weakly against divalent Cu and the metal, by 0.3 to 0.5 eV for each Cu atom in our tests against measurement. So it makes the real CuCl, CuBr and CuI unstable, and halides with less Cu too stable.", "r²SCAN+rVV10 puts Cu's and Ag's filled d levels too high, so such a compound's gap is typically 0.6 to 1.1 eV too narrow, and can close."], "caution": "Some of these results are doubtful; see the notes after them.", "values": {"electron_mass_mₑ": 3.9, "electron_masses_by_direction_mₑ": {"at 5° from [01−1]": 2.5, "at 2° from a": 3.0, "at 15° from [1−1−1]": 28}, "electron_density_of_states_mass_mₑ": 5.4, "effective_density_of_conduction_states_at_300_K_per_cm3": 3.2e+20, "conduction_bottom_at": "zone-boundary point k = (0, 0.5, 0.5)", "distance_to_the_next_conduction_band_eV": 0.15, "hole_mass_mₑ": "over 50", "hole_masses_by_direction_mₑ": {"at 12° from [10−1]": 42, "at 21° from [1−11]": "over 50", "at 14° from b": "over 50"}, "hole_density_of_states_mass_mₑ": 20, "effective_density_of_valence_states_at_300_K_per_cm3": 2.2e+21, "valence_top_at": "zone-boundary point k = (0, 0.5, 0)", "distance_to_the_next_valence_band_eV": 0.25}, "structure": {"cell": {"a": 7.13, "b": 8.536, "c": 8.523, "alpha": 75.99, "beta": 78.73, "gamma": 71.89}, "sites": [["N", "2i", 0.1435, -0.0013, 0.3111], ["H", "2i", 0.0142, 0.0531, 0.8392], ["H", "2i", 0.104, 0.3602, 0.4139], ["H", "2i", 0.1463, 0.4135, 0.717], ["H", "2i", 0.215, 0.7536, 0.9069], ["H", "2i", 0.2221, 0.874, 0.3346], ["H", "2i", 0.2949, 0.0567, 0.4627], ["H", "2i", 0.3185, 0.4856, 0.9908], ["H", "2i", 0.4526, 0.9425, 0.9125], ["Cu", "2i", 0.4784, 0.4765, 0.6953], ["C", "2i", 0.0046, 0.0464, 0.2091], ["C", "2i", 0.0719, 0.2736, 0.3559], ["C", "2i", 0.072, 0.6701, 0.7515], ["C", "2i", 0.104, 0.7887, 0.825], ["C", "2i", 0.1792, 0.1074, 0.3841], ["C", "2i", 0.1841, 0.4936, 0.78], ["C", "2i", 0.303, 0.417, 0.9042], ["C", "2i", 0.3762, 0.2333, 0.9489], ["O", "2i", 0.3397, 0.135, 0.8814], ["O", "2i", 0.4862, 0.1838, 0.0689], ["Cl", "2i", 0.2149, 0.6365, 0.2394], ["Cl", "2i", 0.4925, 0.7122, 0.504]], "relaxed_in": "r²SCAN+rVV10", "starting_structure": "a measured one from the Crystallography Open Database"}, "ground_state": {"method": "r²SCAN+rVV10", "program": "dft", "energy_above_hull_meV_per_atom": 181, "magnetic_order": "none"}, "notes_on_the_results": {"notes": ["Holes, whose edge lies at the zone-boundary point k = (0, 0.5, 0): 41.7 mₑ at 12° from [10−1], 200 at 21° from [1−11] and 320 at 14° from b, with a harmonic mean of 93. Their density-of-states mass, with all bands and valleys, is 19.8 mₑ. At the edge's own wavevector, the next band lies 0.29 eV lower. Among the states within 0.1 eV of the edge, that vertical distance falls to about 0.25 eV.", "HSE06 puts the valence top at Γ, so the holes' masses may differ from these.", "The gap of these bands, 1.58 eV, is well under HSE06's with spin–orbit coupling, 2.73, so their edges may be other states than the real ones, or have other shapes."], "on_the_method": {"known_error": "We have no test on crystals of molecules or on bands as narrow as its electrons' and holes', whose masses depend strongly on the functional, and whose real carriers often hop as small polarons."}}, "run_times": {"this_property": ["r²SCAN+rVV10 single point with band energies, 5 runs (44 atoms, 24 k-points): from 11 s (bands at 1 k-point) to 63 s (bands at 320 k-points) on 16 vCPUs (Intel Xeon), summing to 3.8 min.", "BoltzTraP2, band interpolation and Boltzmann transport (44 atoms, 7 bands, 333 irreducible k-points): 2 s on 4 vCPUs (AMD EPYC).", "Together these used 60 vCPU-minutes."]}}